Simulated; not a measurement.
{"formula": "Y2CSe", "space_group": "R3m", "property": "electric field gradients and quadrupole couplings", "method": {"name": "r²SCAN", "program": "dft", "known_error": "In our tests on 74 crystals, 83 quadrupole couplings of various elements lay typically 10% from the measured ones, and within 25% four times in five, though small ones can be far off."}, "notes": ["The gradients are for atoms at rest. Vzz is the tensor's principal value of largest size. A site's number counts its element's sites in the structure's order."], "values": {"sites": {"Y1": {"Vzz_1e21_V_per_m2": -2.52, "asymmetry": 0.0}, "Y2": {"Vzz_1e21_V_per_m2": 0.73, "asymmetry": 0.0}, "C": {"Vzz_1e21_V_per_m2": 0.24, "asymmetry": 0.0, "Vzz_axis": "along c"}, "Se": {"Vzz_1e21_V_per_m2": 4.63, "asymmetry": 0.0}}}, "structure": {"cell": {"a": 3.736, "c": 20.142}, "sites": [["Y", "3a", 0, 0, 0], ["Y", "3a", 0, 0, 0.2], ["C", "3a", 0, 0, 0.5989], ["Se", "3a", 0, 0, 0.7677]], "relaxed_in": "r²SCAN", "starting_structure": "a calculated one from the Alexandria database"}, "ground_state": {"method": "r²SCAN", "program": "dft", "energy_above_hull_meV_per_atom": 72, "magnetic_order": "none"}, "notes_on_the_results": {"notes": ["By Löwdin's projections, C's p orbital along the axis of Vzz holds 1.17 electrons, and the two across it 1.18 each on average. These counts move charge from anions to cations, so they compare only between sites with like neighbours, and to about 0.03 electron. In our tests an imbalance of under 0.2 electron followed the gradient poorly.", "The remaining notes are on the crystal's structure and ground state.", "The crystal lies 72 meV per atom above another structure of this formula, one from Alexandria in space group R-3m.", "At its size, the gap in r²SCAN is typically 20 to 40% too narrow, by our tests, and can be under half the real one."]}, "run_times": {"this_property": ["r²SCAN single point with electric field gradients (4 atoms, 500 k-points): 11 s on 4 vCPUs (Intel Xeon).", "r²SCAN single point (4 atoms, 500 k-points): 10 s on 4 vCPUs (Intel Xeon).", "Together these used 84 vCPU-seconds."]}}